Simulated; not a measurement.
{"formula": "La2Au4ZnGe3", "space_group": "P-4m2", "property": "band gap", "method": {"name": "HSE06, without phonons or spin–orbit coupling", "program": "dft", "known_error": "In our tests HSE06 closed several narrow gaps, of up to 0.3 eV, and an optical one of 0.75 eV. A zero can also be false where the real crystal has a lower symmetry."}, "values": {"band_gap_eV": 0.0, "band_gap_with_spin_orbit_eV": null}, "structure": {"cell": {"a": 4.42, "c": 10.646}, "sites": [["La", "2g", 0, 0.5, 0.2453], ["Au", "1a", 0, 0, 0], ["Au", "1b", 0.5, 0.5, 0], ["Au", "2g", 0, 0.5, 0.628], ["Zn", "1c", 0.5, 0.5, 0.5], ["Ge", "1d", 0, 0, 0.5], ["Ge", "2g", 0, 0.5, 0.8638]], "relaxed_in": "r²SCAN", "starting_structure": "a calculated one from the Alexandria database"}, "ground_state": {"method": "r²SCAN", "program": "dft", "energy_above_hull_meV_per_atom": 0, "band_gap_eV": 0.0, "band_gap_with_spin_orbit_eV": 0.0, "magnetic_order": "none"}, "notes_on_the_results": {"notes": ["HSE06 with spin–orbit coupling wasn't run, since so plain a metal would have no gap with it either."]}, "run_times": {"this_property": ["HSE06 single point with band energies (10 atoms, 72 k-points, bands at 8 k-points): 36 s on 16 vCPUs (AMD EPYC)."]}}